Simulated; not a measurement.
{"formula": "Sr3Y2O6", "space_group": "I4/mmm", "property": "Seebeck coefficient against doping and temperature", "of": {"carriers": "electrons"}, "method": {"name": "Boltzmann equation at a constant relaxation time, on r²SCAN's bands with spin–orbit coupling", "program": "The DFT code and BoltzTraP2 26.3.1", "known_error": "In our only tests with gaps over 1 eV in r²SCAN, on three oxides and TiCoSb, whose gaps reach 2.2 eV, it fell short of all 14 measured coefficients, typically by a third. Our checks add no k-points between the lines that a note describes, so a value can occasionally be off by several times what they show, above all where many bands cross near an edge, as in a supercell."}, "notes": ["Each mass is that of one parabolic band with as many electrons and the same conductivity or Seebeck coefficient.", "The values without an axis are for grains of all orientations side by side.", "While one sign of carrier conducts, the coefficient depends on how the relaxation time changes with energy, and not on its length. The second set of values has scattering in proportion to the density of states, which in doped crystals missed measurements by more, nearly always falling short, and sometimes had the wrong sign.", "Doping only moves the Fermi level in the static crystal's bands, which is crude at 10²¹ per cm³. Phonon drag and polarons are left out, and whether the crystal can be so doped or so heated isn't calculated.", "The remaining notes are on the crystal's structure and ground state.", "The gap in r²SCAN is typically 20 to 30% too narrow, by our tests."], "caution": "Some of these results are doubtful; see the notes after them.", "structure": {"cell": {"a": 4.294, "c": 20.371}, "sites": [["Sr", "2a", 0, 0, 0], ["Sr", "4e", 0, 0, 0.1824], ["Y", "4e", 0, 0, 0.4001], ["O", "4e", 0, 0, 0.2966], ["O", "8g", 0, 0.5, 0.0794]], "relaxed_in": "r²SCAN", "starting_structure": "a calculated one from the Open Quantum Materials Database"}, "values": {"net_doping_per_cm3": [1e+18, 1e+19, 1e+20, 1e+21], "seebeck_coefficient_microvolt_per_K": {"300 K": [-381, -192, -58, null], "600 K": [-471, -277, -111, null], "900 K": [-531, -335, -160, null]}, "seebeck_coefficient_with_scattering_by_density_of_states_microvolt_per_K": {"300 K": [-336, -152, -35, null], "600 K": [-422, -229, -69, null], "900 K": [-472, -276, -97, null]}, "seebeck_coefficient_by_axis_microvolt_per_K": {"a": {"300 K": [-381, -192, -58, null], "600 K": [-472, -277, -112, null], "900 K": [-534, -338, -165, null]}, "c": {"300 K": [-380, -192, -58, null], "600 K": [-470, -275, -107, null], "900 K": [-524, -328, -148, null]}}, "conductivity_over_relaxation_time_1e18_per_ohm_m_s": {"300 K": [0.067, 0.66, 6.2, null], "600 K": [0.064, 0.64, 6.1, null], "900 K": [0.061, 0.6, 5.7, null]}, "conductivity_over_relaxation_time_by_axis_1e18_per_ohm_m_s": {"a": {"300 K": [0.069, 0.69, 6.5, null], "600 K": [0.067, 0.67, 6.3, null], "900 K": [0.064, 0.63, 6.0, null]}, "c": {"300 K": [0.062, 0.61, 5.7, null], "600 K": [0.059, 0.59, 5.5, null], "900 K": [0.055, 0.55, 5.0, null]}}, "fermi_level_above_the_conduction_band_bottom_eV": {"300 K": [-0.05, 0.02, 0.18, null], "600 K": [-0.15, -0.03, 0.17, null], "900 K": [-0.28, -0.1, 0.13, null]}, "conductivity_mass_in_electron_masses": {"300 K": [0.42, 0.43, 0.45, null], "600 K": [0.44, 0.44, 0.46, null], "900 K": [0.46, 0.47, 0.5, null]}, "seebeck_mass_in_electron_masses": {"300 K": [0.41, 0.42, 0.42, null], "600 K": [0.42, 0.42, 0.44, null], "900 K": [0.45, 0.45, 0.48, null]}, "highest_power_factor_over_relaxation_time_1e10_W_per_m_K2_s": {"300 K": 3.3, "600 K": 10, "900 K": 19}, "doping_at_that_power_factor_per_cm3": {"300 K": 7e+20, "600 K": 8e+20, "900 K": 8e+20}, "seebeck_coefficient_at_that_power_factor_microvolt_per_K": {"300 K": -33, "600 K": -57, "900 K": -81}, "with_a_coefficient_of_at_least_100_microvolt_per_K": {"highest_power_factor_over_relaxation_time_1e10_W_per_m_K2_s": {"300 K": 2.7, "600 K": 7.5, "900 K": 17}, "doping_at_that_power_factor_per_cm3": {"300 K": 2e+19, "600 K": 7e+19, "900 K": 4e+20}, "seebeck_coefficient_at_that_power_factor_microvolt_per_K": {"300 K": -130, "600 K": -128, "900 K": -101}}, "gap_of_these_bands_eV": 3.23}, "ground_state": {"method": "r²SCAN", "program": "dft", "energy_above_hull_meV_per_atom": 179, "magnetic_order": "none"}, "notes_on_the_results": {"notes": ["The bands have a gap of 3.23 eV, against a gap of 3.23 eV without spin–orbit coupling.", "Within 0.3 eV of their bottom, the conduction bands have minima at Γ (one valley).", "The sums count the calculated bands' states within 1.2 eV of the band edges, with BoltzTraP2's limit on the Fermi function's argument (fd._FD_XMAX) set to 60. For the second set, our script finds the mean squared velocity at each energy in bins of 0.005 meV, on up to eight randomly shifted k-meshes.", "BoltzTraP2 interpolated the bands from 254 k-points that symmetry leaves distinct, and misses further points near the edges by about 1 meV. The crystal's lattice planes lie up to 10.2 Å apart, so each k-point near a band edge was put on a line of 12 across the zone, at right angles to those planes. As a check, the sums were repeated with lines of half as many, and with a Fourier series that is smoother from one line to the next, each time with other random shifts. That changes the given tables of Seebeck coefficients and conductivities by 1% or less, with a coefficient's size taken as at least 86 μV/K and at most 500.", "A null Seebeck coefficient at one doping is where the Fermi level would lie over 0.5 eV beyond the gap, which wasn't calculated.", "The highest power factor is sought among the dopings of 10¹⁷ to 10²¹ per cm³ that give the coefficient the carriers' own sign, and leave the Fermi level within 0.5 eV of the gap. At 300, 600 and 900 K its coefficient is under 100 μV/K in size, so the carriers' own conduction of heat would leave a poor thermoelectric."]}, "run_times": {"this_property": ["r²SCAN+SOC single point with band energies, 3 runs (11 atoms, 64 k-points): from 8 s (bands at 30 k-points) to 20 s (bands at 76 k-points) on 16 vCPUs (Intel Xeon), summing to 39 s.", "r²SCAN+SOC single point with band energies (11 atoms, 64 k-points, bands at 163 k-points): 88 s on 4 vCPUs (Intel Xeon).", "BoltzTraP2, band interpolation and Boltzmann transport, 3 runs (11 atoms, 13 bands): from 35 s to 36 s (both of those: 254 irreducible k-points) on 4 vCPUs (AMD EPYC), summing to 1.8 min.", "BoltzTraP2, band interpolation and search for valleys (11 atoms, 13 bands, 97 irreducible k-points): 3 s on 4 vCPUs (Intel Xeon).", "Together these used 24 vCPU-minutes."]}}